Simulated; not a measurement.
{"step": "cyclo[C(CH2CH3)(SiI2)CHCHCHCH]* → (EtCp)* + SiI2*", "abbreviations": {"EtCp": "ethylcyclopentadienyl, C7H9"}, "face": "NiSi₂(111)", "about": "Part of a network of reactions for the thermal atomic layer deposition of NiSi2 on itself. The slab was cut from the crystal at rev-vdW-DF2's lattice (a = 5.437 Å), and is 10.9 Å thick, with its lowest 50% of atoms held and Si outermost. In rev-vdW-DF2 it had the lowest surface energy of 18 endings of 9 low-index faces that aren't polar, each in its smallest cell, at chemical potentials midway between those of the film's equilibria with its two neighbouring solids. In rev-vdW-DF2's tests of this slab with Cl, CO and an adatom, a finer k-mesh than the energies' moved an energy of adsorption by up to 0.02 eV (2.5%), a wider cell (where the site was the same) by 0.009 eV (1.1%), and more held layers by 0.01 eV (1.2%), where the percentages are of those energies' mean size.", "method": "Plane-wave PAW DFT in our DFT code. rev-vdW-DF2 made the structures and vibrations, from starts that learned potentials proposed, and r²SCAN+rVV10, optB88-vdW and RPBE are single points on those structures. optB88-vdW is close kin to rev-vdW-DF2, so their agreement shows little, and RPBE has no dispersion, so it binds large fragments too weakly. A star marks what is adsorbed. Each fragment is alone in its cell on a clean face, where a film that grows is crowded and rough. Energies are electronic, with no zero-point energy unless they say so. The slab is Ni48Si96, with its lowest 72 atoms held, in a cell of 1.54 nm² by 30 Å, with a dipole correction. Its k-mesh is 2×2 shifted for structures and 2×2 shifted for energies, which are extrapolated from a Gaussian smearing of 0.2 eV. Each energy had a search for lower electronic states. rev-vdW-DF2's also tested for a magnet, and the other methods have spin only where it found one. Wavenumbers are with the slab held still, so by the reduced mass the stretch of a bond to one of its atoms is too low, by up to about half where that atom is much the lighter. Reactants and products are each at their lowest found, and apart, from runs that aren't among those timed here. Atoms count as bonded within 1.22 times the sum of their covalent radii plus 0.1 Å, and hollows of different stacking aren't told apart.", "search": "The learned potential PET-MAD began 18 scans and 40 guesses with the bonds half made, and refined the lowest, which it also tried at 24 other places. Another learned potential climbed from 32 copies of the lowest tops. DFT tried 2 of the lowest paths, and a lower one may exist. Moves between sites and conformers are taken to be faster than the step. One calculator jumped between all these structures, which is the likely cause of any warning on its trajectory's energy.", "known_errors": ["Against 15 barriers of small molecules on Ru, Rh, Ir and NiAl, derived from measurements (three are those of functionals that match molecular beams, one of them RPBE), the mean absolute error was 0.41 eV (46% of the mean size) in rev-vdW-DF2, 0.50 (55%) in r²SCAN+rVV10, 0.35 (39%) in optB88-vdW and 0.16 (18%) in RPBE. On average rev-vdW-DF2 put the 7 from the gas 0.56 eV (77%) too low, the 5 splittings on the surface 0.29 eV (31%) too low and the 3 recombinations 0.28 eV (22%) too high. In rev-vdW-DF2, 29 differences between them of over 0.2 eV (0.87 on average) were 58% off, and 86% had the right sign. So rev-vdW-DF2 missed our pass mark (0.2 eV and 25%, with differences under 50% off and 85% right in sign). RPBE met it. Trends between faces are barely tested. No measured case had a halogen, a precursor or a large ligand, or was on Mo or a silicide.", "A random 162 steps were searched again on PET-MAD alone, about three times as hard and from another seed. In rev-vdW-DF2 its top was over 0.1 eV lower (about 14% of a typical barrier) in 24, and that much higher in 11. Only 10 of the lower ones were converged saddles that lead to the products, and those were at most 0.5 eV lower.", "As a test of the program alone, VASP made r²SCAN+rVV10 single points on the same structures for 1099 steps of smaller fragments without spin. Its barriers differed from our DFT code's by a mean 0.004 eV (0.6% of their mean size), and by at most 0.03."], "outcome": "The top is a saddle that was converged on DFT's forces, with a negative curvature along its mode. DFT relaxations from its two sides gave the structures before and after it. Those could stop at 0.05 eV/Å, so either may be a shelf and no true minimum.", "top_above_the_reactants_eV": {"rev-vdW-DF2": 0.87, "r²SCAN+rVV10": 1.08, "optB88-vdW": 0.83, "RPBE": 0.62, "range": "0.46 eV, 54% of their mean size (0.25 eV without RPBE)"}, "rates": {"about": "By transition-state theory, at kT/h over the highest in free energy of the top and the two sides, with no tunnelling, diffusion or count of equivalent paths. Where two fragments meet, a constant is per site, and is to be multiplied by both coverages. The adsorbate's atoms vibrate harmonically on a rigid slab, with imaginary modes and those under 50 cm⁻¹ raised to that, which understates the entropy of what is loosely bound.", "°C": [200, 300, 400], "forward": {"rev-vdW-DF2_zero_point_change_to_the_top_eV": -0.06, "rev-vdW-DF2_prefactor_over_the_top_at_300_°C_per_s": "1.6e+14", "log10_rate_constant_per_s": {"rev-vdW-DF2": [5.5, 7.1, 8.2], "r²SCAN+rVV10": [3.2, 5.2, 6.6], "optB88-vdW": [5.9, 7.4, 8.5], "RPBE": [8.1, 9.3, 10.1], "range": [4.9, 4.1, 3.5], "range_without_RPBE": [2.7, 2.2, 1.9]}}}, "in_rev-vdW-DF2": {"apart": {"cyclo[C(CH2CH3)(SiI2)CHCHCHCH]*": "Si to 1 Si; C to 1 Si (×2)", "(EtCp)*": "C to 1 Si"}, "along_the_path": {"before": {"eV_against_the_top_on_the_structures_mesh": -0.28, "parting_C8–Si9_Å": 1.94, "bonded": "Si to 1 Si"}, "top": {"eV_against_the_top_on_the_structures_mesh": 0.0, "parting_C8–Si9_Å": 2.37, "bonded": "Si to 1 Si; C to 1 Si"}, "after": {"eV_against_the_top_on_the_structures_mesh": -0.43, "parting_C8–Si9_Å": 3.38, "bonded": "Si to 1 Si; I to 1 Si (×2); C to 1 Si"}}, "at_the_top": {"bonds_to_the_slab_Å": {"Si9–Si(s)": [2.38], "C14–Si(s)": [2.02]}, "own_bonds_Å": {"C1–C5": 1.53, "C5–C8": 1.53, "C8–Si9": 2.37, "Si9–I10": 2.56, "Si9–I11": 2.56, "C8–C12": 1.41, "C12–C14": 1.46, "C14–C16": 1.49, "C8–C18": 1.48, "C16–C18": 1.35}, "bader_charge_e": -0.53, "bader_charges_e": {"C1": 0.03, "C5": 0.06, "C8": -0.16, "Si9": 0.74, "I10": -0.39, "I11": -0.37, "C12": -0.06, "C14": -0.49, "C16": -0.04, "C18": -0.05}, "work_function_eV": {"clean": 4.74, "with_it": 4.37}, "largest_move_of_a_slab_atom_Å": 0.07, "wavenumbers_cm-1": "178i 17 26 32 43 49 62 76 97 111 118 166 173 204 239 270 281 303 331 404 531 597 611 707 747 770 792 861 880 908 963 978 990 1037 1062 1069 1141 1193 1231 1244 1293 1327 1368 1387 1435 1447 1452 1525 2911 2916 2945 2951 3012 3023 3100 3125 3130", "structure_Å": "C1 0.00 0.00 4.84; H2 -0.45 1.00 4.79; H3 -0.35 -0.49 5.75; H4 -0.37 -0.58 3.98; C5 1.52 0.09 4.84; H6 1.97 -0.89 5.08; H7 1.85 0.77 5.65; C8 2.12 0.67 3.56; Si9 2.52 -1.35 2.37; I10 0.96 -3.24 3.10; I11 4.86 -2.22 2.97; C12 1.38 1.50 2.68; H13 0.31 1.47 2.55; C14 2.26 2.48 2.06; H15 1.88 3.52 2.06; C16 3.59 2.25 2.69; H17 4.48 2.84 2.46; C18 3.51 1.19 3.53; H19 4.33 0.78 4.12; Si(s) 2.43 -1.43 0.00; Si(s) 2.41 2.36 0.04"}}, "notes": ["SiI2* has no energy, as it relaxed to SiI* + I*.", "Whatever has over nine atoms other than H is in a wider cell than the rest. Each energy is taken against its own cell's clean slab."], "run_times": ["a search for a fragment's poses with the learned potential PET-MAD (163 atoms): 2,167 s on 16 vCPUs (Intel Xeon).", "a search for a step's saddles with the learned potential PET-MAD (163 atoms): 4,897 s on 16 vCPUs (AMD EPYC).", "rev-vdW-DF2 search for a saddle and its ends in our DFT code, with the learned potential PET-MAD choosing the steps, 2 runs (163 atoms): 2,144 to 4,051 s each on 16 vCPUs (Intel Xeon).", "rev-vdW-DF2 relaxation of a slab in our DFT code (144 atoms): 56 s on 16 vCPUs (AMD EPYC).", "rev-vdW-DF2 single point on a slab in our DFT code, with a search for lower electronic states, 3 runs (144 to 163 atoms): 43 to 1,404 s each on 16 vCPUs (AMD EPYC, Intel Xeon).", "r²SCAN+rVV10 single point on a slab in our DFT code, with a search for lower electronic states, 2 runs (144 to 163 atoms): 229 to 242 s each on 16 vCPUs (AMD EPYC).", "optB88-vdW single point on a slab in our DFT code, with a search for lower electronic states, 2 runs (144 to 163 atoms): 49 to 64 s each on 16 vCPUs (AMD EPYC).", "RPBE single point on a slab in our DFT code, with a search for lower electronic states, 2 runs (144 to 163 atoms): 35 to 185 s each on 16 vCPUs (AMD EPYC, Intel Xeon).", "searches for saddles and their ends with a learned potential, and not DFT (163 atoms): 44 s on one shared H100.", "rev-vdW-DF2 force constants of an adsorbate by finite differences in our DFT code, 4 runs (163 atoms): 978 to 1,841 s each on 16 vCPUs (AMD EPYC, Intel Xeon)."]}